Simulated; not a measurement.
{"formula": "TlGaGeTe3", "space_group": "Cmcm", "property": "Bader charges", "method": {"name": "r²SCAN+rVV10, with Bader's analysis of the density", "program": "our DFT code", "known_error": "In our tests on over 100 crystals, our DFT code's and VASP's mean charges of an element differed by 0.01 e in the median, and by about 0.3 e at most, in perchlorates, where our DFT code's match a calculation with all the electrons."}, "notes": ["A Bader charge is not an oxidation state: in a salt it's usually smaller, and in an alloy it also counts how the atoms share the space.", "Our own script averages the atoms' charges, and gives any maximum of the density on a bond between two like atoms of a non-metal or metalloid to those atoms.", "Electrons between the atoms, as in an electride, count as an atom's unless the density has a maximum there.", "The values leave out spin–orbit coupling."], "caution": "The crystal's structure or ground state is in some doubt; see the notes after the results.", "structure": {"cell": {"a": 4.296, "b": 15.025, "c": 11.163}, "sites": [["Tl", "4c", 0, 0.2434, 0.25], ["Ga", "4c", 0, 0.5413, 0.25], ["Ge", "4a", 0, 0, 0], ["Te", "4c", 0, 0.9323, 0.25], ["Te", "8f", 0, 0.3664, 0.5539]], "relaxed_in": "r²SCAN+rVV10", "starting_structure": "a calculated one from the Open Quantum Materials Database"}, "values": {"mean_charges_e": {"Tl": 0.48, "Ga": 0.64, "Ge": 0.48, "Te": -0.53}, "mean_basin_volumes_Å3": {"Tl": 31.1, "Ga": 16.4, "Ge": 19.4, "Te": 37.7}}, "ground_state": {"method": "r²SCAN+rVV10", "program": "our DFT code", "energy_above_hull_meV_per_atom": 40, "magnetic_order": "none"}, "notes_on_the_results": {"notes": ["The remaining notes are on the crystal's structure and ground state.", "The ground state's bands, in r²SCAN+rVV10, touch or overlap only slightly, and that functional can close a real gap."]}, "run_times": {"this_property": ["Our DFT code, r²SCAN+rVV10 single point with Bader charges (12 atoms, 288 k-points): 31 s on 16 vCPUs (Intel Xeon)."]}}